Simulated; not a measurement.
{"formula": "BeAl2SiN4", "space_group": "I-42m", "property": "point defect", "of": {"defect": "Ga on Be's site"}, "method": {"name": "HSE06 supercell at one k-point, with the atoms held where r²SCAN left them after a search in PBEsol, and corrected for its size", "program": "VASP 6.6.1, with our DFT code for the band gap and the permittivities, and pydefect 0.10.1 for the correction", "known_error": "Twenty donors' levels were 0.13 eV from measured ones on average, but the eight deeper than 0.1 eV were 0.3 off and the worst 1.2."}, "notes": ["Charges from +1 to −1 were calculated, in a supercell of 96 atoms whose images lie 9.9 Å apart. There, at one mean-value k-point, away from Γ, VASP relaxed nine defect structures with PBEsol, and then, with r²SCAN, the best at each charge that the defect held. A relaxation stops, often at its first step in the second functional, once it is predicted to gain under 4 meV more in the first or 8 meV in the second, and that gain is counted. One that runs out of steps may have up to 50 meV left. The size correction (after Kumagai and Oba) uses a static permittivity of 8.1 to 8.8 by axis.", "Only the nearest neighbours are listed, so longer bonds may be left out.", "The remaining notes are on the crystal's structure and ground state.", "The gap in r²SCAN is typically 20 to 30% too narrow, by our tests."], "caution": "Some of these results are doubtful; see the notes after them.", "structure": {"cell": {"a": 4.22, "c": 8.446}, "sites": [["Be", "2a", 0, 0, 0], ["Al", "4d", 0, 0.5, 0.25], ["Si", "2b", 0, 0, 0.5], ["N", "8i", 0.2435, 0.2435, 0.3831]], "relaxed_in": "r²SCAN", "starting_structure": "a calculated one from the Alexandria database"}, "values": {"host_band_gap_eV": 4.69, "stable_charges": [1, 0], "transition_levels": [{"charges": "+1/0", "above_valence_band_eV": 4.62, "below_conduction_band_eV": 0.07, "kind": "shallow donor"}]}, "ground_state": {"method": "r²SCAN", "program": "our DFT code", "energy_above_hull_meV_per_atom": 50, "magnetic_order": "none"}, "notes_on_the_results": {"notes": ["VASP then ran HSE06 on two of the defect's structures and on the perfect cell, with the atoms held. Those are the states that were stable in r²SCAN or might become so, and the hybrid hasn't tested any other charge. The valence-band top is the perfect cell's highest level, moved by r²SCAN's step from its k-point to the true top, and the gap of 4.7 eV is HSE06's by our DFT code.", "As the Fermi level rises through the gap, the defect's charge goes from +1 to 0. (+1/0) is shallow: no deeper state of its electron was found, and a hydrogen-like model with a calculated band mass of 0.38 free-electron masses binds it by roughly 0.07 eV. No negative state was found to be stable in the gap.", "Counting from the valence-band top, the study from r²SCAN's energies, in the same gap, has (+1/0) shallow, about 0.07 eV from the conduction-band bottom by a hydrogen-like model.", "At a charge of +1, it has 4 N at 1.92 Å, where Be had 4 N at 1.82 Å.", "In HSE06 some of the charge is in a band at a charge of 0, so that state is left out.", "These further numbers aren't settled. A state at a charge of 0 isn't counted, since some of the charge is in a band. If it is counted, then by HSE06's own states, at +1 and 0, (+1/0) lies 0.38 eV inside the conduction band. The energy of so spread an electron depends on the cell. At its one k-point, the perfect crystal's lowest empty level lies 0.84 eV above the conduction-band bottom, and the electron gains up to 0.14 eV by exchange with itself.", "A shallow level's depth isn't the hybrid's own, since the model takes its mass and permittivity from the study in r²SCAN. HSE06 often makes so wide a gap too narrow, by a few tenths of an eV or, in the widest, by over 2 eV, so levels may lie further from one edge or both than is given, and one just inside the true gap may be missed."]}, "run_times": {"this_property": ["Our DFT code, r²SCAN single point (8 atoms, 128 k-points): 5 s on 4 vCPUs (Intel Xeon 6975P-C).", "Our DFT code, HSE06 single point with band energies (8 atoms, 75 k-points, bands at 1 k-point): 6 s on 16 vCPUs (Intel Xeon Platinum 8488C).", "Our DFT code, r²SCAN single point with band energies (8 atoms, 245 k-points, bands at 4 k-points): 7 s on 4 vCPUs (Intel Xeon Platinum 8259CL).", "Our DFT code, r²SCAN DFPT Γ-point phonons, permittivity and Born charges with their ground state (8 atoms, 128 k-points, further k-points of its own for the field's response): 20 s on 4 vCPUs (Intel Xeon Platinum 8124M).", "pydefect, finite-size charge corrections, 15 runs: 2 to 5 s each on 4 vCPUs, summing to 38 s.", "Its runs, timed or not, include those on the perfect crystal, and the semilocal search for the defect's structures."]}}